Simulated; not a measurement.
{"formula": "C16H18Br2Sn", "space_group": "P2_1", "property": "electric field gradients and quadrupole couplings", "method": {"name": "r²SCAN+rVV10", "program": "dft", "known_error": "In our tests on 74 crystals, 83 quadrupole couplings of various elements lay typically 10% from the measured ones, and within 25% four times in five, though small ones can be far off."}, "notes": ["The gradients are for atoms at rest. Vzz is the tensor's principal value of largest size. A coupling is the size of eQVzz/h, for the isotope's tabulated quadrupole moment Q (Stone, IAEA, INDC(NDS)-0833, 2021). A site's number counts its element's sites in the structure's order.", "Spin–orbit coupling is left out, which can move the gradients at and beside Sn. In our tests it moved some heavy elements' by next to nothing, and Bi's in Bi₂Se₃ by over half.", "Our tests had no ²H. Where water or a CH₃, NH₃ or NH₄ group turns, a measured coupling is an average, and can be far smaller.", "The remaining notes are on the crystal's structure and ground state.", "In a crystal of molecules, the gap in r²SCAN+rVV10 was typically 35 to 45% narrower than by G₀W₀ in our tests."], "caution": "Some of these results are doubtful; see the notes after them.", "structure": {"cell": {"a": 9.305, "b": 9.309, "c": 9.43, "beta": 92.46}, "sites": [["Sn", "2a", 0.2309, -0.001, 0.147], ["C", "2a", 0.1143, 0.372, 0.4188], ["C", "2a", 0.1273, 0.1856, 0.2297], ["C", "2a", 0.1357, 0.1158, 0.4853], ["C", "2a", 0.1836, 0.2285, 0.3796], ["C", "2a", 0.2502, 0.4172, 0.8861], ["C", "2a", 0.3137, 0.5377, 0.9495], ["C", "2a", 0.3334, 0.321, 0.812], ["C", "2a", 0.3467, 0.2447, 0.3783], ["C", "2a", 0.3538, 0.7709, 0.6411], ["C", "2a", 0.4061, 0.3493, 0.2914], ["C", "2a", 0.411, 0.6671, 0.5542], ["C", "2a", 0.4406, 0.1542, 0.4553], ["C", "2a", 0.4461, 0.8622, 0.7184], ["C", "2a", 0.4556, 0.9633, 0.1325], ["C", "2a", 0.4609, 0.5609, 0.9403], ["C", "2a", 0.4804, 0.3438, 0.802], ["H", "2a", -0.0025, 0.3606, 0.4179], ["H", "2a", 0.0118, 0.1629, 0.2257], ["H", "2a", 0.0187, 0.1074, 0.478], ["H", "2a", 0.1396, 0.4577, 0.345], ["H", "2a", 0.1467, 0.2692, 0.1513], ["H", "2a", 0.1359, 0.3976, 0.8942], ["H", "2a", 0.1511, 0.4041, 0.5259], ["H", "2a", 0.1666, 0.1456, 0.5942], ["H", "2a", 0.1794, 0.0092, 0.4651], ["H", "2a", 0.2384, 0.7804, 0.6502], ["H", "2a", 0.2489, 0.6136, 0.0064], ["H", "2a", 0.284, 0.2267, 0.7634], ["H", "2a", 0.3364, 0.4211, 0.2292], ["H", "2a", 0.3408, 0.5948, 0.4935], ["H", "2a", 0.3994, 0.0712, 0.5232], ["H", "2a", 0.4027, 0.9427, 0.7878], ["H", "2a", 0.456, 0.7681, 0.2564], ["H", "2a", 0.4911, 0.1557, 0.0102], ["Br", "2a", 0.1152, 0.9815, 0.9004], ["Br", "2a", 0.1369, 0.7748, 0.2604]], "relaxed_in": "r²SCAN+rVV10", "starting_structure": "a measured one from the Crystallography Open Database"}, "values": {"sites": {"Sn": {"Vzz_1e21_V_per_m2": -37.3, "asymmetry": 0.42}, "C1": {"Vzz_1e21_V_per_m2": 0.74, "asymmetry": 0.14}, "C2": {"Vzz_1e21_V_per_m2": 1.34, "asymmetry": 0.34}, "C3": {"Vzz_1e21_V_per_m2": 0.55, "asymmetry": 0.13}, "C4": {"Vzz_1e21_V_per_m2": 0.59, "asymmetry": 0.85}, "C5": {"Vzz_1e21_V_per_m2": 3.28, "asymmetry": 0.08}, "C6": {"Vzz_1e21_V_per_m2": 3.08, "asymmetry": 0.09}, "C7": {"Vzz_1e21_V_per_m2": 3.03, "asymmetry": 0.11}, "C8": {"Vzz_1e21_V_per_m2": 2.82, "asymmetry": 0.33}, "C9": {"Vzz_1e21_V_per_m2": 2.9, "asymmetry": 0.2}, "C10": {"Vzz_1e21_V_per_m2": 2.71, "asymmetry": 0.18}, "C11": {"Vzz_1e21_V_per_m2": 3.11, "asymmetry": 0.12}, "C12": {"Vzz_1e21_V_per_m2": 2.85, "asymmetry": 0.09}, "C13": {"Vzz_1e21_V_per_m2": 3.11, "asymmetry": 0.1}, "C14": {"Vzz_1e21_V_per_m2": 2.14, "asymmetry": 0.89}, "C15": {"Vzz_1e21_V_per_m2": 3.04, "asymmetry": 0.07}, "C16": {"Vzz_1e21_V_per_m2": 3.07, "asymmetry": 0.06}, "H1": {"Vzz_1e21_V_per_m2": 2.81, "asymmetry": 0.04, "isotope": "2H", "quadrupole_coupling_size_MHz": 0.194, "highest_NQR_line_MHz": 0.148}, "H2": {"Vzz_1e21_V_per_m2": 2.76, "asymmetry": 0.04, "isotope": "2H", "quadrupole_coupling_size_MHz": 0.191, "highest_NQR_line_MHz": 0.145}, "H3": {"Vzz_1e21_V_per_m2": 2.8, "asymmetry": 0.04, "isotope": "2H", "quadrupole_coupling_size_MHz": 0.194, "highest_NQR_line_MHz": 0.147}, "H4": {"Vzz_1e21_V_per_m2": 2.79, "asymmetry": 0.03, "isotope": "2H", "quadrupole_coupling_size_MHz": 0.193, "highest_NQR_line_MHz": 0.146}, "H5": {"Vzz_1e21_V_per_m2": 2.75, "asymmetry": 0.04, "isotope": "2H", "quadrupole_coupling_size_MHz": 0.19, "highest_NQR_line_MHz": 0.144}, "H6": {"Vzz_1e21_V_per_m2": 2.85, "asymmetry": 0.05, "isotope": "2H", "quadrupole_coupling_size_MHz": 0.197, "highest_NQR_line_MHz": 0.15}, "H7": {"Vzz_1e21_V_per_m2": 2.76, "asymmetry": 0.03, "isotope": "2H", "quadrupole_coupling_size_MHz": 0.191, "highest_NQR_line_MHz": 0.145}, "H8": {"Vzz_1e21_V_per_m2": 2.85, "asymmetry": 0.02, "isotope": "2H", "quadrupole_coupling_size_MHz": 0.197, "highest_NQR_line_MHz": 0.149}, "H9": {"Vzz_1e21_V_per_m2": 2.76, "asymmetry": 0.04, "isotope": "2H", "quadrupole_coupling_size_MHz": 0.191, "highest_NQR_line_MHz": 0.145}, "H10": {"Vzz_1e21_V_per_m2": 2.92, "asymmetry": 0.06, "isotope": "2H", "quadrupole_coupling_size_MHz": 0.202, "highest_NQR_line_MHz": 0.154}, "H11": {"Vzz_1e21_V_per_m2": 2.83, "asymmetry": 0.06, "isotope": "2H", "quadrupole_coupling_size_MHz": 0.195, "highest_NQR_line_MHz": 0.149}, "H12": {"Vzz_1e21_V_per_m2": 2.91, "asymmetry": 0.06, "isotope": "2H", "quadrupole_coupling_size_MHz": 0.201, "highest_NQR_line_MHz": 0.154}, "H13": {"Vzz_1e21_V_per_m2": 2.86, "asymmetry": 0.07, "isotope": "2H", "quadrupole_coupling_size_MHz": 0.197, "highest_NQR_line_MHz": 0.152}, "H14": {"Vzz_1e21_V_per_m2": 2.89, "asymmetry": 0.06, "isotope": "2H", "quadrupole_coupling_size_MHz": 0.2, "highest_NQR_line_MHz": 0.153}, "H15": {"Vzz_1e21_V_per_m2": 2.86, "asymmetry": 0.07, "isotope": "2H", "quadrupole_coupling_size_MHz": 0.198, "highest_NQR_line_MHz": 0.152}, "H16": {"Vzz_1e21_V_per_m2": 2.87, "asymmetry": 0.05, "isotope": "2H", "quadrupole_coupling_size_MHz": 0.198, "highest_NQR_line_MHz": 0.151}, "H17": {"Vzz_1e21_V_per_m2": 2.81, "asymmetry": 0.07, "isotope": "2H", "quadrupole_coupling_size_MHz": 0.194, "highest_NQR_line_MHz": 0.149}, "H18": {"Vzz_1e21_V_per_m2": 2.82, "asymmetry": 0.08, "isotope": "2H", "quadrupole_coupling_size_MHz": 0.195, "highest_NQR_line_MHz": 0.15}, "Br1": {"Vzz_1e21_V_per_m2": 39.5, "asymmetry": 0.1, "Vzz_axis": "towards a neighbouring Sn", "isotope": "79Br", "quadrupole_coupling_size_MHz": 295, "highest_NQR_line_MHz": 148}, "Br2": {"Vzz_1e21_V_per_m2": 41.1, "asymmetry": 0.02, "Vzz_axis": "towards a neighbouring Sn", "isotope": "79Br", "quadrupole_coupling_size_MHz": 307, "highest_NQR_line_MHz": 153}}}, "ground_state": {"method": "r²SCAN+rVV10", "program": "dft", "energy_above_hull_meV_per_atom": 138, "magnetic_order": "none"}, "notes_on_the_results": {"notes": ["By Löwdin's projections, Br1's p orbital along the axis of Vzz holds 1.55 electrons, and the two across it 1.93 each on average; Br2's p orbital along the axis of Vzz holds 1.54 electrons, and the two across it 1.93 each on average. These counts move charge from anions to cations, so they compare only between sites with like neighbours, and to about 0.03 electron. In our tests such counts followed large changes of a gradient, but not always those of about 10%.", "Where the asymmetry is near 1, Vzz's sign and axis say little."]}, "run_times": {"this_property": ["r²SCAN+rVV10 single point with electric field gradients (74 atoms, 54 k-points): 22 s on 16 vCPUs (AMD EPYC).", "r²SCAN+rVV10 single point (74 atoms, 54 k-points): 46 s on 16 vCPUs (AMD EPYC).", "Together these used 18 vCPU-minutes."]}}